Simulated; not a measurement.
{"formula": "LiGaV4O8", "space_group": "I-4", "property": "magnetic ordering temperature, exchange couplings and magnons", "method": {"name": "r²SCAN linear response, with a classical Monte Carlo", "program": "The DFT code and UppASD 6.0.2"}, "notes": ["The spins are turned slightly, with all the electrons free to relax, and the energy is mapped on E = −Σ J e·e over pairs of unit vectors, so a positive J favours parallel spins.", "The magnons are from linear spin-wave theory without anisotropy.", "The response leaves out the U with which the crystal was relaxed.", "The Curie–Weiss temperature is much rougher than an ordering temperature, and can have the wrong sign where couplings compete.", "A coupling's neighbours are the number of such pairs that an atom of its first site has, on average.", "With the same couplings, quantum spins S would have mean-field and Curie–Weiss temperatures (S + 1)/S times as large as these classical ones.", "The remaining notes are on the crystal's structure and ground state.", "In our tests on oxides, the gap in r²SCAN with a U missed measured ones by 0.5 eV on average, and was about as often too wide as too narrow.", "r²SCAN+U can choose the wrong magnetic order, or give one to a crystal that really has none.", "With a U, an order of the d orbitals can distort a crystal far more than it really does."], "values": {"neel_temperature_K": 77, "mean_field_temperature_K": 241, "curie_weiss_temperature_K": -75, "model_keeps_the_order": true, "magnon_bandwidth_meV": 105, "fastest_magnon_speed_km_per_s": 20, "slowest_magnon_speed_km_per_s": 12, "mean_spins_with_what_they_induce_μB": {"V": 1.86}, "chief_couplings": [{"pair": "V–V", "distance_Å": 2.83, "neighbours": 1, "spins": "parallel", "J_meV": 22.2}, {"pair": "V–V", "distance_Å": 2.87, "neighbours": 1, "spins": "opposed", "J_meV": 14.2}, {"pair": "V–V", "distance_Å": 2.88, "neighbours": 1, "spins": "opposed", "J_meV": -33.8}, {"pair": "V–V", "distance_Å": 3.03, "neighbours": 1, "spins": "opposed", "J_meV": -21.6}, {"pair": "V–V", "distance_Å": 3.03, "neighbours": 2, "spins": "half opposed", "J_meV": 3.6}, {"pair": "V–V", "distance_Å": 5.88, "neighbours": 2, "spins": "opposed", "J_meV": -3.1}, {"pair": "V–V", "distance_Å": 5.88, "neighbours": 6, "spins": "opposed", "J_meV": -0.2}, {"pair": "V–V", "distance_Å": 5.92, "neighbours": 2, "spins": "parallel", "J_meV": 1.0}, {"pair": "V–V", "distance_Å": 5.92, "neighbours": 2, "spins": "parallel", "J_meV": -0.2}]}, "structure": {"cell": {"a": 5.921, "c": 8.261}, "sites": [["Li", "2a", 0, 0, 0], ["Ga", "2c", 0, 0.5, 0.25], ["V", "8g", 0.0002, 0.2564, 0.6296], ["O", "8g", 0.0054, 0.2408, 0.3806], ["O", "8g", 0.009, 0.7306, 0.8646]], "relaxed_in": "r²SCAN+U (U = 1 eV on V)", "starting_structure": "a guess, made by putting other elements into another crystal's structure, and relaxing or resizing it with learned potentials"}, "ground_state": {"method": "r²SCAN+U", "program": "dft", "energy_above_hull_meV_per_atom": 3, "magnetic_order": "antiferromagnetic"}, "notes_on_the_results": {"notes": ["In this calculation it is an insulator.", "All of one atom's couplings add up to: V +72.9 meV. In such a sum each counts as positive where it favours this order. The model fades them out between 7 and 14 Å, and each sum is of the faded ones, though the chief couplings are given whole. Pairs that the crystal's symmetry relates have different couplings in this order, which no Heisenberg model on a rigid lattice would give. The couplings are therefore averaged for all but the magnons, and then add up to: V +62.4 meV. In the model, parallel spins lie 41 meV per spin above this order, with the structure held.", "In the model this order is stable against every small turn, so no spiral, canting or other order lies lower.", "The response is on a k-mesh of 108 points, with a smearing of 0.05 eV.", "The remaining notes are on the crystal's structure and ground state.", "The crystal's relaxation began in space group F-43m with 14 atoms in the primitive cell, and didn't keep that symmetry."]}, "run_times": {"this_property": ["r²SCAN single point (28 atoms, 60 k-points, spin-polarised, light settings): 51 s on 16 vCPUs (Intel Xeon).", "r²SCAN single point with exchange couplings (28 atoms, 108 k-points, spin-polarised): 11 min on 16 vCPUs (Intel Xeon).", "UppASD, classical Heisenberg Monte Carlo temperature scan with the model's ground state and spin waves (8 spins and 1,224 couplings per cell, supercells of some thousands of spins): 2.7 min on 2 vCPUs (AMD EPYC).", "Together these used 3.3 vCPU-hours."]}}